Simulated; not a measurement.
{"formula": "CdTiO3", "space_group": "Pnma", "property": "electric field gradients and quadrupole couplings", "method": {"name": "r²SCAN", "program": "dft", "known_error": "In our tests on 74 crystals, 83 quadrupole couplings of various elements lay typically 10% from the measured ones, and within 25% four times in five, though small ones can be far off."}, "notes": ["The gradients are for atoms at rest. Vzz is the tensor's principal value of largest size. A coupling is the size of eQVzz/h, for the isotope's tabulated quadrupole moment Q (Stone, IAEA, INDC(NDS)-0833, 2021). A site's number counts its element's sites in the structure's order.", "The remaining notes are on the crystal's structure and ground state.", "A real form can lie above another if it is made at high pressure or temperature. DFT can also misrank two forms, as r²SCAN puts rutile above anatase, and hcp Co above bcc.", "The gap in r²SCAN is typically 20 to 30% too narrow, by our tests."], "caution": "The crystal's structure or ground state is in some doubt; see the notes after the results.", "values": {"sites": {"Cd": {"Vzz_1e21_V_per_m2": -5.71, "asymmetry": 0.31}, "Ti": {"Vzz_1e21_V_per_m2": 0.67, "asymmetry": 0.47, "Vzz_axis": "at 62° to its shortest bond (to O)", "isotope": "49Ti", "quadrupole_coupling_size_MHz": 3.99, "highest_NQR_line_MHz": 0.836}, "O1": {"Vzz_1e21_V_per_m2": -1.53, "asymmetry": 0.49, "isotope": "17O", "quadrupole_coupling_size_MHz": 0.948, "highest_NQR_line_MHz": 0.272}, "O2": {"Vzz_1e21_V_per_m2": -0.94, "asymmetry": 0.45, "isotope": "17O", "quadrupole_coupling_size_MHz": 0.58, "highest_NQR_line_MHz": 0.168}}}, "structure": {"cell": {"a": 5.426, "b": 7.623, "c": 5.307}, "sites": [["Cd", "4c", 0.0405, 0.25, 0.4908], ["Ti", "4a", 0, 0, 0], ["O", "4c", 0.4713, 0.25, 0.5912], ["O", "8d", 0.2035, 0.5477, 0.7009]], "relaxed_in": "r²SCAN", "starting_structure": "a calculated one from the Materials Project"}, "ground_state": {"method": "r²SCAN", "program": "dft", "energy_above_hull_meV_per_atom": 27, "magnetic_order": "none"}, "notes_on_the_results": {"notes": ["The remaining notes are on the crystal's structure and ground state.", "The crystal lies 27 meV per atom above another structure of this formula, one from the Materials Project in space group R-3."]}, "run_times": {"this_property": ["r²SCAN single point with electric field gradients (20 atoms, 200 k-points): 20 s on 4 vCPUs (AMD EPYC)."]}}